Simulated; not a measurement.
{"material": "V₂C on AlGaN₂(0001)", "family": "contacts to nitride semiconductors", "design": {"semiconductor": "AlGaN2", "face": "(0001)", "contact": "V2C"}, "name": "V₂C on AlGaN₂(0001)", "semiconductor": "AlGaN2", "semiconductor_face": "(0001)", "contact": "V2C", "contact_structure": "relaxed from COD 1533881", "contact_space_group": "Pbcn", "spin": "none, so any magnetic order is left out", "terminating_element": null, "segregated_element": null, "method": "Periodic cells of alternating semiconductor and contact, each with two interfaces and its own orientation of the contact, which takes the strain. The learned potential PET-MAD chose each cell's endings and arrangement. Our DFT code then relaxed all but the semiconductor's middle in r²SCAN (PAW, 480 eV). A barrier joins r²SCAN's Fermi level to the bulk's HSE06 band edges through the electrostatic potential in that middle, with spin–orbit coupling in the valence edge. It is the named face's, and the interface energy is the mean of that face's and the opposite one's. The interface energy is against the bulk semiconductor and the strained contact, whose strain energy is the learned potential's, at the chemical potentials given, which are in the middle of any range that is left free, and against the pure element for any added atoms. That with no reservoir has each cell at the potentials that favour it least, of those that the two crystals allow with the difference between the two mixed elements held as given. A relaxation has settled once its forces are under 0.12 eV/Å and the next step promises under 0.03 eV, or once they are under 0.35 eV/Å and two steps have gained under 0.03 eV.", "check_against_measurements": {"summary": "This method failed its comparison with measurements on such contacts. Against published electron barriers of 13 contacts on GaN and AlN, it was 1.16 eV off (root mean square), though studies of n-type and p-type layers differ by more than that among themselves. Within one study, the difference between two contacts was 1.00 eV off, which is worse than the 0.42 eV of predicting none. AlGaN₂, BN, most compounds and interface energies are unchecked. That comparison came before the search was made to favour stoichiometric faces, and a rerun of most of its cases was still worse than predicting none. The calculated gaps of GaN and AlN are 3.15 and 5.61 eV, against a measured 3.43 (Liu et al., MRS Proceedings) and 6.02 (Physical Review B 82, 075208, 2010). So these values are this method's, and aren't known to be a real contact's.", "properties": {}}, "notes": ["with one cell, the barrier is that of the arrangement found, and another search could give a different one", "across this face the ordered alloy is a stack of pure planes, and each face is tried with only three of its four endings, so which parent compound's layer the contact meets, and a surplus of up to a plane, needn't be a preference", "on this polar face the barrier is rough, as the potential's slope in the semiconductor's middle is followed in a straight line to the face", "every interface is clean and at 0 K; the search lets the outer 3 to 4 Å of each crystal mix, which for a reactive metal can take up most or all of the contact, as that may be only 11 Å thick", "the search is short and can miss the lowest arrangement, and the barriers have no image lowering or band bending", "the k-mesh is shifted to leave out the zone's centre, so states at a band's very edge aren't sampled; a negative barrier means that the Fermi level lies in the band, and its size is rough", "VASP supplied the band edges' small steps from the k-mesh to the true extrema, and the spin–orbit shift", "the two mixed elements' chemical potentials differ as the energies of formation of AlN and GaN do, or as nearly as the contact allows", "in choosing the cells, any more or less N than a stoichiometric face has was priced at whichever end of the semiconductor's range of chemical potentials favours it least", "AlGaN₂ is an ordered crystal, which stands for the alloy with equal parts", "the search could add or remove outer atoms, so the element that meets the contact needn't be the one that usually ends this face"], "caution": "Some of these results are doubtful; see the notes after them.", "electron_barrier_eV": 0.56, "hole_barrier_eV": 3.62, "hse06_band_gap_eV": 4.18, "interface_energy_J_per_m2": 1.09, "interface_energy_with_no_reservoir_J_per_m2": 2.53, "values_are": "means over the cells", "cells_without_a_result": 0, "barrier_standard_error_eV": 0.27, "barrier_standard_error_is": "from the 0.27 eV by which such a contact's cells usually scatter", "chemical_potentials_against_the_elements_eV": {"Al": -2.6, "Ga": -0.65, "N": -0.65, "V": -0.45, "C": -0.9}, "cells": [{"contact_face": "(001)", "contact_strains_percent": [4.6, -5.0], "area_angstrom2": 51.4, "formula": "C24Al24Ga22N54V57", "electron_barrier_eV": 0.56, "hole_barrier_eV": 3.62, "interface_energy_J_per_m2": 1.09, "rough_electron_barrier_at_the_opposite_face_eV": 3.11, "k_mesh": [6, 4, 1], "largest_force_eV_per_angstrom": 0.055, "relaxation_settled": true, "thickest_mixed_layer_angstrom": 0.3, "contact_atoms": 81, "contact_atoms_over_3.6_angstrom_from_the_semiconductors": 53, "structure_from_the_learned_potential": {"lattice_angstrom": [[0.0, 5.448, 0.0], [-9.436, 0.0, 0.0], [1.447, -1.476, 38.413]], "species": ["V", "V", "V", "V", "V", "V", "V", "V", "C", "C", "C", "C", "V", "V", "V", "V", "V", "V", "V", "V", "N", "N", "N", "N", "N", "N", "Ga", "Ga", "Ga", "Ga", "N", "N", "N", "N", "N", "N", "Al", "Al", "Al", "Al", "Al", "Al", "N", "N", "N", "N", "N", "N", "Ga", "Ga", "Ga", "Ga", "Ga", "Ga", "N", "N", "N", "N", "N", "N", "Al", "Al", "Al", "Al", "Al", "Al", "N", "N", "N", "N", "N", "N", "Ga", "Ga", "Ga", "Ga", "Ga", "Ga", "N", "N", "N", "N", "N", "N", "Al", "Al", "Al", "Al", "Al", "Al", "N", "N", "N", "N", "N", "N", "Ga", "Ga", "Ga", "Ga", "Ga", "Ga", "Al", "N", "N", "N", "N", "N", "N", "Al", "Al", "Al", "Al", "Al", "V", "N", "N", "N", "N", "N", "N", "V", "V", "V", "V", "V", "V", "V", "V", "C", "C", "C", "C", "V", "V", "V", "V", "V", "V", "V", "V", "C", "C", "C", "C", "V", "V", "V", "V", "V", "V", "V", "V", "C", "C", "C", "C", "V", "V", "V", "V", "V", "V", "V", "V", "C", "C", "C", "C", "V", "V", "V", "V", "V", "V", "V", "V", "C", "C", "C", "C"], "cartesian_positions_angstrom": [[-4.308, 1.484, -15.04], [-9.004, 1.488, -15.01], [-8.937, 4.176, -14.991], [-4.247, 4.18, -14.991], [-6.557, 5.423, -14.446], [-6.637, 2.762, -14.254], [-2.002, 0.055, -14.226], [-1.927, 2.83, -14.223], [-0.737, 1.483, -13.41], [-5.482, 1.358, -13.424], [-3.146, 4.136, -13.244], [-7.668, 4.294, -13.221], [-8.874, 2.792, -12.548], [-9.265, 5.392, -12.575], [-4.466, 2.81, -12.484], [-4.344, 0.08, -12.41], [-7.019, 0.893, -12.224], [-1.91, 1.43, -11.869], [-6.623, 3.835, -11.591], [-1.985, 4.289, -11.537], [-0.625, 0.182, -10.956], [-7.814, 2.315, -10.918], [-5.955, 0.057, -10.826], [-3.247, 0.188, -10.771], [-1.555, 2.739, -10.568], [-4.827, 2.841, -10.502], [-9.432, 1.721, -9.847], [-6.288, 1.722, -9.773], [-3.24, 1.902, -9.749], [-4.603, 4.607, -9.731], [-9.425, 1.792, -7.968], [-6.296, 1.798, -7.905], [-3.166, 1.829, -7.886], [-4.704, 4.57, -7.862], [-7.85, 4.533, -7.851], [-1.588, 4.548, -7.802], [-9.433, 5.374, -7.377], [-1.552, 2.787, -7.346], [-7.884, 2.778, -7.345], [-6.359, 5.412, -7.295], [-3.073, 5.434, -7.275], [-4.73, 2.734, -7.278], [-6.282, 5.454, -5.41], [-7.867, 2.707, -5.44], [-3.161, 5.462, -5.394], [-4.726, 2.732, -5.419], [0.007, 0.008, -5.43], [-1.568, 2.703, -5.437], [-7.874, 4.537, -4.787], [-9.436, 1.801, -4.764], [-4.72, 4.554, -4.747], [-6.305, 1.815, -4.754], [-1.56, 4.539, -4.795], [-3.137, 1.822, -4.753], [-7.864, 4.54, -2.798], [-9.436, 1.816, -2.798], [-4.718, 4.54, -2.798], [-6.291, 1.816, -2.798], [-1.573, 4.54, -2.798], [-3.145, 1.816, -2.798], [-6.291, 5.448, -2.226], [-7.864, 2.724, -2.226], [-3.145, 5.448, -2.226], [-4.718, 2.724, -2.226], [0.0, 0.0, -2.226], [-1.573, 2.724, -2.226], [-6.291, 5.448, -0.334], [-7.864, 2.724, -0.334], [-3.145, 5.448, -0.334], [-4.718, 2.724, -0.334], [0.0, 0.0, -0.334], [-1.573, 2.724, -0.334], [-7.864, 4.54, 0.334], [-9.436, 1.816, 0.334], [-4.718, 4.54, 0.334], [-6.291, 1.816, 0.334], [-1.573, 4.54, 0.334], [-3.145, 1.816, 0.334], [-7.864, 4.54, 2.3], [-9.436, 1.816, 2.3], [-4.718, 4.54, 2.3], [-6.291, 1.816, 2.3], [-1.573, 4.54, 2.3], [-3.145, 1.816, 2.3], [-6.291, 5.448, 2.872], [-7.864, 2.724, 2.872], [-3.145, 5.448, 2.872], [-4.718, 2.724, 2.872], [0.0, 0.0, 2.872], [-1.573, 2.724, 2.872], [-6.315, 5.459, 4.79], [-7.862, 2.706, 4.8], [-3.13, 5.448, 4.771], [-4.719, 2.72, 4.788], [-0.019, -0.004, 4.777], [-1.556, 2.742, 4.781], [-7.898, 4.528, 5.404], [-9.448, 1.797, 5.446], [-4.718, 4.561, 5.344], [-6.286, 1.822, 5.421], [-1.57, 4.544, 5.468], [-3.116, 1.819, 5.383], [-4.586, 2.858, 7.822], [-4.739, 4.592, 7.298], [-7.914, 4.5, 7.365], [-0.024, 1.776, 7.414], [-3.106, 1.839, 7.343], [-1.594, 4.564, 7.497], [-6.251, 1.833, 7.575], [-6.362, 5.346, 7.872], [-3.203, 5.496, 7.942], [-7.944, 2.713, 8.001], [-1.558, 2.725, 8.025], [-9.427, 5.44, 8.09], [-5.296, 1.384, 9.648], [-3.728, 0.135, 9.805], [-6.458, -0.107, 9.832], [-8.331, 2.739, 9.839], [-1.691, 2.725, 9.888], [-9.064, -0.02, 9.96], [-4.242, 2.891, 9.828], [-7.567, 4.16, 10.758], [-2.911, 4.074, 10.697], [-7.671, 1.309, 10.761], [-2.839, 1.444, 10.819], [-0.487, 2.791, 11.329], [-5.167, 5.382, 11.486], [-0.508, 0.081, 11.546], [-5.158, 2.681, 11.609], [-1.654, 4.08, 12.336], [-6.388, 4.09, 12.39], [-8.786, 1.443, 12.404], [-4.007, 1.329, 12.444], [-7.602, 0.023, 13.266], [-7.521, 2.734, 13.274], [-2.809, 2.747, 13.283], [-2.846, -0.012, 13.281], [-0.494, 4.022, 14.011], [-0.47, 1.296, 14.05], [-5.227, 4.02, 14.054], [-5.189, 1.282, 14.052], [-6.381, 2.651, 14.928], [-1.654, 2.661, 14.917], [-4.014, 5.373, 14.929], [-8.746, 5.374, 14.919], [-2.816, 4.019, 15.802], [-7.54, 4.024, 15.801], [-2.855, 1.298, 15.808], [-7.583, 1.296, 15.804], [-5.221, 2.728, 16.571], [-0.498, 2.731, 16.565], [-5.178, 0.005, 16.572], [-0.468, 0.006, 16.57], [-4.015, 1.374, 17.45], [-8.743, 1.371, 17.452], [-6.383, 4.099, 17.448], [-1.658, 4.094, 17.454], [-2.819, 2.731, 18.337], [-7.544, 2.734, 18.327], [-2.857, 0.007, 18.334], [-7.582, 0.008, 18.335], [-5.184, 1.294, 19.089], [-0.466, 1.301, 19.103], [-5.217, 4.021, 19.088], [-0.5, 4.025, 19.105], [-6.387, 2.653, 19.964], [-1.656, 2.661, 19.993], [-4.015, 5.376, 19.974], [-8.742, 5.387, 19.988], [-2.826, 4.018, 20.874], [-7.548, 4.016, 20.854], [-2.852, 1.295, 20.86], [-7.579, 1.301, 20.869], [-5.214, 2.719, 21.591], [-0.492, 2.741, 21.65], [-5.186, 0.02, 21.603], [-0.458, 0.012, 21.645], [-4.018, 1.377, 22.503], [-8.728, 1.382, 22.533], [-6.395, 4.088, 22.471], [-1.666, 4.095, 22.519]]}, "structure_relaxed_in_r2scan": {"lattice_angstrom": [[0.0, 5.448, 0.0], [-9.436, 0.0, 0.0], [1.415, -1.511, 38.448]], "species": ["V", "V", "V", "V", "V", "V", "V", "V", "C", "C", "C", "C", "V", "V", "V", "V", "V", "V", "V", "V", "N", "N", "N", "N", "N", "N", "Ga", "Ga", "Ga", "Ga", "N", "N", "N", "N", "N", "N", "Al", "Al", "Al", "Al", "Al", "Al", "N", "N", "N", "N", "N", "N", "Ga", "Ga", "Ga", "Ga", "Ga", "Ga", "N", "N", "N", "N", "N", "N", "Al", "Al", "Al", "Al", "Al", "Al", "N", "N", "N", "N", "N", "N", "Ga", "Ga", "Ga", "Ga", "Ga", "Ga", "N", "N", "N", "N", "N", "N", "Al", "Al", "Al", "Al", "Al", "Al", "N", "N", "N", "N", "N", "N", "Ga", "Ga", "Ga", "Ga", "Ga", "Ga", "Al", "N", "N", "N", "N", "N", "N", "Al", "Al", "Al", "Al", "Al", "V", "N", "N", "N", "N", "N", "N", "V", "V", "V", "V", "V", "V", "V", "V", "C", "C", "C", "C", "V", "V", "V", "V", "V", "V", "V", "V", "C", "C", "C", "C", "V", "V", "V", "V", "V", "V", "V", "V", "C", "C", "C", "C", "V", "V", "V", "V", "V", "V", "V", "V", "C", "C", "C", "C", "V", "V", "V", "V", "V", "V", "V", "V", "C", "C", "C", "C"], "cartesian_positions_angstrom": [[-4.27, 1.487, -15.036], [-8.975, 1.474, -15.049], [-8.877, 4.163, -15.024], [-4.218, 4.19, -14.999], [-6.522, 5.458, -14.455], [-6.603, 2.781, -14.276], [-1.959, 0.086, -14.238], [-1.889, 2.876, -14.218], [-0.696, 1.515, -13.428], [-5.46, 1.38, -13.414], [-3.106, 4.191, -13.244], [-7.636, 4.306, -13.252], [-8.796, 2.776, -12.586], [-9.232, 5.398, -12.649], [-4.448, 2.873, -12.526], [-4.299, 0.13, -12.396], [-7.02, 0.895, -12.221], [-1.898, 1.428, -11.903], [-6.582, 3.853, -11.606], [-1.912, 4.289, -11.48], [-0.606, 0.138, -10.981], [-7.802, 2.328, -10.91], [-5.931, 0.073, -10.82], [-3.223, 0.163, -10.727], [-1.649, 2.714, -10.546], [-4.822, 2.846, -10.495], [-9.443, 1.704, -9.878], [-6.278, 1.744, -9.775], [-3.267, 1.881, -9.742], [-4.597, 4.597, -9.719], [-9.436, 1.792, -7.985], [-6.3, 1.799, -7.896], [-3.176, 1.824, -7.869], [-4.71, 4.566, -7.843], [-7.855, 4.533, -7.842], [-1.59, 4.546, -7.788], [-9.438, 5.374, -7.382], [-1.561, 2.782, -7.354], [-7.891, 2.775, -7.356], [-6.361, 5.413, -7.296], [-3.081, 5.43, -7.271], [-4.737, 2.734, -7.271], [-6.284, 5.453, -5.402], [-7.873, 2.704, -5.438], [-3.161, 5.459, -5.383], [-4.729, 2.729, -5.405], [0.004, 0.008, -5.425], [-1.57, 2.699, -5.434], [-7.875, 4.535, -4.794], [-9.439, 1.799, -4.769], [-4.723, 4.552, -4.751], [-6.309, 1.813, -4.76], [-1.562, 4.536, -4.802], [-3.14, 1.82, -4.757], [-7.864, 4.54, -2.798], [-9.436, 1.816, -2.798], [-4.718, 4.54, -2.798], [-6.291, 1.816, -2.798], [-1.573, 4.54, -2.798], [-3.145, 1.816, -2.798], [-6.291, 5.448, -2.226], [-7.864, 2.724, -2.226], [-3.145, 5.448, -2.226], [-4.718, 2.724, -2.226], [0.0, 0.0, -2.226], [-1.573, 2.724, -2.226], [-6.291, 5.448, -0.334], [-7.864, 2.724, -0.334], [-3.145, 5.448, -0.334], [-4.718, 2.724, -0.334], [0.0, 0.0, -0.334], [-1.573, 2.724, -0.334], [-7.864, 4.54, 0.334], [-9.436, 1.816, 0.334], [-4.718, 4.54, 0.334], [-6.291, 1.816, 0.334], [-1.573, 4.54, 0.334], [-3.145, 1.816, 0.334], [-7.864, 4.54, 2.3], [-9.436, 1.816, 2.3], [-4.718, 4.54, 2.3], [-6.291, 1.816, 2.3], [-1.573, 4.54, 2.3], [-3.145, 1.816, 2.3], [-6.291, 5.448, 2.872], [-7.864, 2.724, 2.872], [-3.145, 5.448, 2.872], [-4.718, 2.724, 2.872], [0.0, 0.0, 2.872], [-1.573, 2.724, 2.872], [-6.313, 5.464, 4.775], [-7.861, 2.707, 4.79], [-3.13, 5.45, 4.766], [-4.722, 2.719, 4.778], [-0.019, -0.001, 4.767], [-1.56, 2.744, 4.774], [-7.895, 4.534, 5.405], [-9.451, 1.801, 5.446], [-4.722, 4.56, 5.354], [-6.287, 1.821, 5.452], [-1.568, 4.546, 5.478], [-3.121, 1.821, 5.398], [-4.585, 2.879, 7.856], [-4.745, 4.606, 7.289], [-7.921, 4.51, 7.345], [-0.029, 1.787, 7.399], [-3.113, 1.844, 7.344], [-1.593, 4.567, 7.486], [-6.253, 1.836, 7.538], [-6.37, 5.352, 7.894], [-3.2, 5.496, 7.946], [-7.938, 2.72, 7.977], [-1.563, 2.729, 8.033], [-9.423, 5.45, 8.094], [-5.252, 1.373, 9.659], [-3.696, 0.133, 9.799], [-6.465, -0.105, 9.823], [-8.286, 2.754, 9.811], [-1.687, 2.724, 9.901], [-9.03, 0.02, 9.945], [-4.258, 2.918, 9.809], [-7.628, 4.171, 10.763], [-2.904, 4.087, 10.727], [-7.7, 1.299, 10.742], [-2.821, 1.46, 10.834], [-0.481, 2.803, 11.36], [-5.174, 5.386, 11.477], [-0.498, 0.07, 11.558], [-5.128, 2.676, 11.628], [-1.642, 4.08, 12.354], [-6.393, 4.073, 12.373], [-8.791, 1.452, 12.412], [-4.006, 1.294, 12.456], [-7.596, 0.004, 13.256], [-7.504, 2.71, 13.27], [-2.812, 2.728, 13.269], [-2.833, -0.026, 13.294], [-0.485, 4.03, 14.025], [-0.467, 1.31, 14.061], [-5.222, 4.041, 14.038], [-5.195, 1.295, 14.056], [-6.375, 2.673, 14.932], [-1.659, 2.681, 14.923], [-4.009, 5.385, 14.937], [-8.736, 5.389, 14.921], [-2.822, 4.026, 15.823], [-7.546, 4.024, 15.81], [-2.843, 1.306, 15.818], [-7.566, 1.297, 15.808], [-5.204, 2.721, 16.569], [-0.485, 2.718, 16.568], [-5.182, -0.003, 16.574], [-0.467, -0.01, 16.57], [-4.007, 1.356, 17.459], [-8.737, 1.345, 17.459], [-6.38, 4.076, 17.452], [-1.655, 4.07, 17.467], [-2.821, 2.715, 18.363], [-7.542, 2.713, 18.34], [-2.845, -0.008, 18.35], [-7.572, -0.011, 18.354], [-5.178, 1.303, 19.097], [-0.468, 1.306, 19.106], [-5.21, 4.032, 19.092], [-0.491, 4.029, 19.109], [-6.381, 2.662, 19.975], [-1.648, 2.673, 20.01], [-4.01, 5.386, 19.989], [-8.742, 5.399, 20.002], [-2.83, 4.018, 20.903], [-7.553, 4.012, 20.87], [-2.838, 1.292, 20.883], [-7.57, 1.303, 20.888], [-5.186, 2.702, 21.596], [-0.474, 2.725, 21.665], [-5.192, -0.001, 21.618], [-0.462, -0.001, 21.657], [-4.009, 1.344, 22.525], [-8.732, 1.354, 22.55], [-6.384, 4.048, 22.473], [-1.659, 4.068, 22.541]]}}], "notes_on_the_results": {"notes": ["in cell 1 one or more of the contact's atoms have at least four N neighbours, as in their nitride, which the mixed layer's thickness can miss; the barrier is that of this reacted interface", "in cell 1 the two interfaces together hold much more N than the semiconductor's formula gives, as the search could add and remove atoms; a real contact with less N to draw on could have another barrier", "the search could add or remove atoms at the chemical potentials given, as if from a reservoir, and the interface energy includes what that gained; had the two crystals been their only source, with pure elements left over or the alloy's proportions shifted, the same cells would give 2.53 J/m², or less if those elements reacted in turn"]}, "run_times": ["structure search with the learned potential PET-MAD, 3 runs (117 to 181 atoms): 417 to 1,101 s each on 16 vCPUs (AMD EPYC, Intel Xeon).", "r²SCAN relaxation in our DFT code (181 atoms): 460 s on 16 vCPUs (Intel Xeon).", "r²SCAN single point in our DFT code (181 atoms): 3,100 s on 16 vCPUs (Intel Xeon)."]}